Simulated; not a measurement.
{"formula": "YOs2", "space_group": "P6_3/mmc", "property": "the formation energy and the cohesive energy", "method": {"name": "the RPA on formation and cohesion, starting from the crystal as relaxed in r²SCAN", "program": "VASP 6.6.1", "as_run": ["VASP calculated the energy by the RPA, with exact exchange, on r²SCAN's orbitals, for the structure that r²SCAN relaxed, and moved no atom."], "by_quantity": ["formation energy, cohesive energy: RPA"], "in_general": "Exact exchange plus correlation in the random-phase approximation (RPA), on r²SCAN's orbitals, for the relaxed crystal, its elements and most free atoms, without vibrations. It takes metals and magnets. In our tests it missed 41 measured formation enthalpies by 0.05 eV per atom on average, and r²SCAN by 0.07. Twelve light insulators' cohesive energies were 0.1 to 0.4 eV per atom below the measurements in Goldzak et al. (2022). VASP gives the exchange and correlation energies. In a second check, our DFT code repeats them for the crystal and most elements, but no free atom. Our own scripts combine and extrapolate runs with several cutoffs, k-meshes, boxes and frozen cores.", "caveats": ["The error is judged from the changes with the k-mesh and from tests against a second program. The cohesive energy's error also has an allowance for the free atoms, which is largest, and partly a guess, for an open d shell. Both errors leave out the RPA's own error.", "The RPA's orbitals, r²SCAN's and not PBEsol's, were chosen here partly because they matched measured energies and volumes slightly better, in tests that may have included this crystal."]}, "notes": ["VASP calculated the energy by the RPA, with exact exchange, on r²SCAN's orbitals, for the structure that r²SCAN relaxed, and moved no atom.", "The error is judged from the changes with the k-mesh and from tests against a second program. The cohesive energy's error also has an allowance for the free atoms, which is largest, and partly a guess, for an open d shell. Both errors leave out the RPA's own error. Between two forms of one formula the elements cancel, which usually leaves an error of 0.01 to 0.025 eV per atom. The calculations went as far as 32 k-points for YOs₂, with reduced cutoffs on the finest mesh."], "structure": {"cell": {"a": 5.27, "c": 8.915}, "sites": [["Y", "4f", "1/3", "2/3", 0.0657], ["Os", "2a", 0, 0, 0], ["Os", "6h", 0.8289, 0.6578, 0.25]], "relaxed_in": "r²SCAN", "starting_structure": "a calculated one from the Materials Project"}, "values": {"formation_energy_by_the_RPA_in_eV_per_atom": -0.3, "cohesive_energy_by_the_RPA_in_eV_per_atom": 7.51}, "notes_on_the_results": {"notes": ["Formation energy by the RPA: −0.30 ± 0.04 eV per atom, from hcp Y (space group P6_3/mmc) and hcp Os (space group P6_3/mmc), whose energies were found beforehand. Solid Y and Os are as r²SCAN+rVV10 relaxed them.", "r²SCAN itself gives a formation energy of −0.328 eV per atom. From the RPA's forms of the elements, without the false moments that it gives metallic Y, it would give about −0.34.", "Cohesive energy by the RPA: 7.51 ± 0.42 eV per atom, from free atoms, without zero-point motion. For comparison, it gives 4.3 ± 0.3 for hcp Y and 8.7 ± 0.6 for hcp Os, in eV per atom.", "r²SCAN itself gives a cohesive energy of 7.12 eV per atom. On the same structure as the RPA, exact exchange alone gives 1.4 eV per atom. All of these leave out spin–orbit coupling, which lowers a free atom of Os, whose shell is open. That alone would make a measured cohesive energy lower."], "on_the_method": {"uncertainty_of_the_calculation": {"formation energy": "0.04 eV per atom", "cohesive energy": "0.42 eV per atom"}}}, "run_times": {"this_calculation": ["Choice of k-meshes: 1 s on 4 vCPUs (AMD EPYC).", "VASP, r²SCAN ground state (12 atoms, 12×12×12 k-mesh): 78 min on 16 vCPUs (Intel Xeon).", "VASP, RPA@r²SCAN total energy with its ground state (12 atoms, 2×2×2 k-mesh, 460 eV cutoff, all bands, 307 eV response cutoff): 3.2 h on 32 vCPUs (Intel Xeon).", "VASP, RPA@r²SCAN total energy at reduced cutoffs with its ground state (12 atoms, 2×2×2 k-mesh, 380 eV cutoff, bands to 204 eV, 139 eV response cutoff): 17 min on 16 vCPUs (AMD EPYC).", "VASP, RPA@r²SCAN total energy at reduced cutoffs with its ground state, 2 runs (12 atoms, 380 eV cutoff, bands to 204 eV, 139 eV response cutoff): 30 min (18 k-points) and 57 min (32 k-points) on 32 vCPUs (AMD EPYC).", "Together these used 174 vCPU-hours."]}}